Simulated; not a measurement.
{"molecule": "IrF3(NH2)", "what": "How amidotrifluoroiridium ionises, takes up an electron and breaks into ions, in the gas", "formula": "H2F3IrN", "ligands": {"NH2": "amido"}, "about": "Each species is calculated as one molecule in vacuum, in its lowest form found. Molecules are chosen to fill series, and some have never been made.", "series": ["The ions of MF3(NH2), in the gas", "The ions of IrF3X, in the gas", "The ions of IrFₙ(NH2), in the gas", "Ions by the loss of F from MF3(NH2), in the gas", "Ions by the loss of F from IrF3X, in the gas", "Ions by the loss of F from IrFₙ(NH2), in the gas", "Ions by the loss of NH2 from MF3(NH2), in the gas", "Ions by the loss of X from IrF3X, in the gas", "Ions by the loss of NH2 from IrFₙ(NH2), in the gas"], "method": {"program": "PySCF 2.15.1, with density fitting. Our own code converges most of its orbitals, by direct minimisation, moves the atoms, and does some of its sums in a faster order.", "structures": "Relaxed in ωB97X-D3(BJ) and def2-TZVP (def2-SVP on C and H past 12 atoms), with core potentials beyond Kr, and with diffuse s and p functions for an anion. Differences of its forces gave the harmonic vibrations. Hirshfeld's charges and spins rest on spherical, spin-restricted Hartree–Fock atoms in their ground configurations, with fractional fillings.", "search": "A neutral's shapes, conformers and spins were searched with the learned potential OrbMol-v2, and then with DFT. Each ion was relaxed in its likely spins, first in def2-SVP, from the neutral's structure, from forms that the potential proposed and, with up to 8 atoms, from stretched and bent ones. It's the lowest form that any start reached, even if its bonds changed. Other isomers weren't searched for, and may lie lower.", "energies": "Differences of single points on those structures, with all electrons and scalar relativity (X2C), in x2c-TZVPPall with diffuse s, p and d functions (on H, x2c-TZVPall with a diffuse s). Each electronic state is the lowest found in ωB97X-D3(BJ), and the other methods start from it. Open shells are unrestricted, and so is a singlet where that was found to lower it. The main method is ωB97M-V, whose VV10 term is added after convergence, and B2GP-PLYP is a double hybrid. Each species has the spin that is lowest in ωB97M-V, unless all three other functionals put another lower. PBE0, and r²SCAN more so, tend to spread a hole or an extra electron too widely, which makes such ions too stable. An anion counts only if it holds its electron, in ωB97M-V and at its own structure, since the energy of one that doesn't depends on the basis.", "CCSD(T)": "On BHandHLYP's determinant of the same state, in x2c-QZVPPall with diffuse s to f functions (on H, x2c-TZVPPall with diffuse s and p). The empty orbitals are cut to the natural ones with fillings over about 10⁻⁴, and MP2 adds the rest. The valence is correlated, with the outer core of groups 1 to 12 and the filled d shell of groups 13 and 14. It isn't extrapolated to a complete basis.", "shared_terms": "Every method's value includes the same spin–orbit shift, from two-component X2C with Boettger's screening, in a split-valence basis, with 30% exact and 70% non-collinear Slater exchange, whose spin part is scaled where a transition metal's spin would otherwise change. In tests that scaling itself lowered a state by up to 0.14 eV (2% of an ionisation energy), and which states had it isn't recorded. The shift can also miss much of a degenerate level's lowering, which matters most in small radicals of heavy metals. Adiabatic values and thresholds are for 0 K, with the same unscaled zero-point energies. Vertical ones have none. An affinity is positive where the anion lies below the neutral.", "neutrals_whose_search_was_refined_in_PBE0-D3(BJ)_in_dft": ["IrF2(NH2)", "IrF3", "NH2"]}, "checks_against_measurements": ["On 24 measured vertical ionisation energies of transition metals' compounds (d⁰ and d¹⁰ halides and oxides, metallocenes and two carbonyls), ωB97M-V is off by a mean of 0.22 eV (2.3%), which passes the limit of 5% that was set beforehand, as do its trends. It had no case like this one, so this counts as unchecked.", "On 23 measured adiabatic ionisation energies of transition metals' compounds (small oxides, carbonyls, Cp compounds and three monofluorides), ωB97M-V is off by a mean of 0.22 eV (2.9%), which passes the limit of 5% that was set beforehand, as do its trends. It had no case like this one, so this counts as unchecked.", "On 36 measured adiabatic electron affinities of transition metals' compounds (mostly oxides and carbonyls, with only two halides), ωB97M-V is off by a mean of 0.20 eV (9.8%), which passes the limit of 12% that was set beforehand, as do its trends. It had no case like this one, so this counts as unchecked.", "On 14 measured vertical detachment energies (two thirds of them of metal halides' closed-shell anions), ωB97M-V is off by a mean of 0.13 eV (2.7%), but that is too few to judge. It gave no value for 1 more. Its mean signed error is -2.0%, and its largest is 0.22 eV. Its differences between related molecules are 17% off, and 5 of the 5 that are clearly not zero have the right sign. The other methods' mean errors are PBE0-D3(BJ) 11.1% on 14, r²SCAN-D4 15.0% on 14, B2GP-PLYP-D3(BJ) 5.4% on 14, CCSD(T) 1.2% on 14.", "On 16 measured thresholds of dissociative ionisation (of halomethanes, three hydrides and three carbonyls), ωB97M-V is off by a mean of 0.25 eV (2.1%), which passes the limit of 3% that was set beforehand, as do its trends. It had no case like this one, so this counts as unchecked.", "Vertical affinities and the other thresholds have no check of their own."], "check_of_the_search": "120 of these molecules, of up to 25 atoms, were drawn at random and calculated again from other starts, with twice the search. Of 63 main-group ones, 59 kept their ionisation energies and adiabatic affinity within 0.05 eV (about 0.5% of an ionisation energy), and in 1 a value changed by over 0.2 eV or only one search found the ion. Of 57 with a transition metal, 54 kept their ionisation energies and adiabatic affinity within 0.05 eV (about 0.5% of an ionisation energy), and in none a value changed by over 0.2 eV or only one search found the ion.", "check_in_a_second_code": "Psi4 1.11 repeated ωB97M-V's single points for 56 small molecules drawn at random, from its own first guess and with no search for the electronic state. Of 99 adiabatic ionisation energies and affinities, 88 agree within 0.02 eV (about 0.2% of an ionisation energy, or 1% of an affinity), and 9 differ by over 0.1 eV. In 8 of those Psi4's total energies are the higher, as they would be if it stopped in a higher state. The median difference is 0.3 meV. ", "doubts": ["Some of these results are doubtful; see the notes after them."], "ionisation": {"vertical_ionisation_energy": {"eV": {"ωB97M-V": 10.48, "PBE0-D3(BJ)": 10.35, "r²SCAN-D4": 10.07, "B2GP-PLYP-D3(BJ)": 10.56, "CCSD(T)": 10.4}, "agreement": "They agree on its sign, and span 0.49 eV (5% of ωB97M-V's).", "of_which_eV": {"spin–orbit": 0.01}}, "adiabatic_ionisation_energy": {"eV": {"ωB97M-V": 10.34, "PBE0-D3(BJ)": 10.21, "r²SCAN-D4": 9.98, "B2GP-PLYP-D3(BJ)": 10.44, "CCSD(T)": 10.28}, "agreement": "They agree on its sign, and span 0.46 eV (4% of ωB97M-V's).", "of_which_eV": {"zero-point": 0.0, "spin–orbit": 0.02}}, "the_ion's_relaxation_from_the_neutral's_structure_in_ωB97M-V_eV": -0.15, "the_orbital_that_is_emptied_in_ωB97M-V": {"percent_on": {"N 2p": 81, "Ir 5d": 16}, "rms_radius_Å": 1.3, "without_that_electron_it_is_a": "triplet"}}, "attachment": {"vertical_electron_affinity": {"eV": {"ωB97M-V": 3.12, "PBE0-D3(BJ)": 2.89, "r²SCAN-D4": 2.6, "B2GP-PLYP-D3(BJ)": 3.05, "CCSD(T)": 3.11}, "agreement": "They agree on its sign, and span 0.52 eV (17% of ωB97M-V's).", "of_which_eV": {"spin–orbit": 0.11}}, "adiabatic_electron_affinity": {"eV": {"ωB97M-V": 3.46, "PBE0-D3(BJ)": 3.17, "r²SCAN-D4": 2.92, "B2GP-PLYP-D3(BJ)": 3.36, "CCSD(T)": 3.43}, "agreement": "They agree on its sign, and span 0.54 eV (16% of ωB97M-V's).", "of_which_eV": {"zero-point": 0.05, "spin–orbit": 0.11}}, "anion's_vertical_detachment_energy": {"eV": {"ωB97M-V": 3.73, "PBE0-D3(BJ)": 3.47, "r²SCAN-D4": 3.16, "B2GP-PLYP-D3(BJ)": 3.66, "CCSD(T)": 3.7}, "agreement": "They agree on its sign, and span 0.57 eV (15% of ωB97M-V's).", "of_which_eV": {"spin–orbit": 0.05}}, "the_ion's_relaxation_from_the_neutral's_structure_in_ωB97M-V_eV": -0.29, "the_extra_electron's_orbital_in_the_relaxed_anion_in_ωB97M-V": {"percent_on": {"Ir 5d": 73, "F 2p": 23}, "rms_radius_Å": 1.4, "without_that_electron_it_is_a": "quartet"}}, "breaking": {"a_threshold_is": "The least energy that an electron has to bring, for two parts at rest in their lowest forms. An ion can appear later than that, since no barrier or rate of breaking is calculated, and attachment happens only at the molecule's resonances, which aren't calculated either. A negative threshold means that the step gives out energy. To break a bond into neutrals or an ion pair, an electron usually has to excite the molecule first, which can take several eV more than the energy given. Only the breaks that are listed were calculated, and another, such as one within a ligand or the loss of H2 or HX, may need less.", "breaks": [{"parts": [{"species": "IrF2(NH2)", "name": "amidodifluoroiridium", "spins": {"IrF2(NH2)": "singlet", "IrF2(NH2)⁺": "doublet", "IrF2(NH2)⁻": "doublet"}, "in_ωB97M-V_eV": {"adiabatic ionisation energy": 9.03, "adiabatic electron affinity": 2.12}}, {"species": "F", "name": "fluorine atom", "spins": {"F": "doublet", "F⁺": "triplet", "F⁻": "singlet"}, "in_ωB97M-V_eV": {"adiabatic ionisation energy": 17.43, "adiabatic electron affinity": 3.34}}], "thresholds": [{"bond dissociation energy at 0 K": "IrF3(NH2) → IrF2(NH2) + F", "eV": {"ωB97M-V": 3.57, "PBE0-D3(BJ)": 3.63, "r²SCAN-D4": 4.06, "B2GP-PLYP-D3(BJ)": 3.43, "CCSD(T)": 3.47}, "agreement": "They agree on its sign, and span 0.63 eV (18% of ωB97M-V's).", "of_which_eV": {"zero-point": -0.05, "spin–orbit": 0.03}}, {"dissociative ionisation": "e⁻ + IrF3(NH2) → IrF2(NH2)⁺ + F + 2 e⁻", "eV": {"ωB97M-V": 12.61, "PBE0-D3(BJ)": 12.53, "r²SCAN-D4": 12.72, "B2GP-PLYP-D3(BJ)": 12.56, "CCSD(T)": 12.5}, "agreement": "They agree on its sign, and span 0.22 eV (2% of ωB97M-V's).", "of_which_eV": {"zero-point": -0.03, "spin–orbit": 0.0}, "dissociation_energy_of_IrF3(NH2)⁺_into_these_in_ωB97M-V_eV": 2.27}, {"dissociative ionisation": "e⁻ + IrF3(NH2) → IrF2(NH2) + F⁺ + 2 e⁻", "eV": {"ωB97M-V": 21.0, "PBE0-D3(BJ)": 21.06, "r²SCAN-D4": 21.58, "B2GP-PLYP-D3(BJ)": 20.8, "CCSD(T)": 20.8}, "agreement": "They agree on its sign, and span 0.78 eV (4% of ωB97M-V's).", "of_which_eV": {"zero-point": -0.05, "spin–orbit": 0.03}, "dissociation_energy_of_IrF3(NH2)⁺_into_these_in_ωB97M-V_eV": 10.66}, {"dissociative attachment": "e⁻ + IrF3(NH2) → IrF2(NH2)⁻ + F", "eV": {"ωB97M-V": 1.45, "PBE0-D3(BJ)": 1.72, "r²SCAN-D4": 2.21, "B2GP-PLYP-D3(BJ)": 1.48, "CCSD(T)": 1.44}, "agreement": "They agree on its sign, and span 0.77 eV (53% of ωB97M-V's).", "of_which_eV": {"zero-point": -0.11, "spin–orbit": -0.06}, "dissociation_energy_of_IrF3(NH2)⁻_into_these_in_ωB97M-V_eV": 4.91}, {"dissociative attachment": "e⁻ + IrF3(NH2) → IrF2(NH2) + F⁻", "eV": {"ωB97M-V": 0.24, "PBE0-D3(BJ)": 0.41, "r²SCAN-D4": 0.77, "B2GP-PLYP-D3(BJ)": 0.07, "CCSD(T)": 0.13}, "agreement": "They agree on its sign, and span 0.70 eV (292% of ωB97M-V's).", "of_which_eV": {"zero-point": -0.05, "spin–orbit": 0.03}, "dissociation_energy_of_IrF3(NH2)⁻_into_these_in_ωB97M-V_eV": 3.7}, {"ion pair": "e⁻ + IrF3(NH2) → IrF2(NH2)⁺ + F⁻ + e⁻", "eV": {"ωB97M-V": 9.27, "PBE0-D3(BJ)": 9.31, "r²SCAN-D4": 9.44, "B2GP-PLYP-D3(BJ)": 9.21, "CCSD(T)": 9.16}, "agreement": "They agree on its sign, and span 0.28 eV (3% of ωB97M-V's).", "of_which_eV": {"zero-point": -0.03, "spin–orbit": 0.0}}]}, {"parts": [{"species": "IrF3", "name": "iridium trifluoride", "spins": {"IrF3": "triplet", "IrF3⁺": "doublet", "IrF3⁻": "quartet"}, "in_ωB97M-V_eV": {"adiabatic ionisation energy": 10.84, "adiabatic electron affinity": 2.95}}, {"species": "NH2", "name": "amino radical", "spins": {"NH2": "doublet", "NH2⁺": "triplet", "NH2⁻": "singlet"}, "in_ωB97M-V_eV": {"adiabatic ionisation energy": 11.11, "adiabatic electron affinity": 0.67}}], "thresholds": [{"bond dissociation energy at 0 K": "IrF3(NH2) → IrF3 + NH2", "eV": {"ωB97M-V": 3.04, "PBE0-D3(BJ)": 3.19, "r²SCAN-D4": 3.36, "B2GP-PLYP-D3(BJ)": 3.14, "CCSD(T)": 3.11}, "agreement": "They agree on its sign, and span 0.32 eV (11% of ωB97M-V's).", "of_which_eV": {"zero-point": -0.21, "spin–orbit": -0.11}}, {"dissociative ionisation": "e⁻ + IrF3(NH2) → IrF3⁺ + NH2 + 2 e⁻", "eV": {"ωB97M-V": 13.88, "PBE0-D3(BJ)": 13.93, "r²SCAN-D4": 13.99, "B2GP-PLYP-D3(BJ)": 13.88, "CCSD(T)": 13.93}, "agreement": "They agree on its sign, and span 0.11 eV (1% of ωB97M-V's).", "of_which_eV": {"zero-point": -0.19, "spin–orbit": -0.36}, "dissociation_energy_of_IrF3(NH2)⁺_into_these_in_ωB97M-V_eV": 3.54}, {"dissociative ionisation": "e⁻ + IrF3(NH2) → IrF3 + NH2⁺ + 2 e⁻", "eV": {"ωB97M-V": 14.14, "PBE0-D3(BJ)": 14.28, "r²SCAN-D4": 14.45, "B2GP-PLYP-D3(BJ)": 14.22, "CCSD(T)": 14.23}, "agreement": "They agree on its sign, and span 0.31 eV (2% of ωB97M-V's).", "of_which_eV": {"zero-point": -0.27, "spin–orbit": -0.11}, "dissociation_energy_of_IrF3(NH2)⁺_into_these_in_ωB97M-V_eV": 3.8}, {"dissociative attachment": "e⁻ + IrF3(NH2) → IrF3⁻ + NH2", "eV": {"ωB97M-V": 0.09, "PBE0-D3(BJ)": 0.36, "r²SCAN-D4": 0.59, "B2GP-PLYP-D3(BJ)": 0.19, "CCSD(T)": 0.09}, "agreement": "They agree on its sign, and span 0.50 eV (556% of ωB97M-V's).", "of_which_eV": {"zero-point": -0.25, "spin–orbit": -0.05}, "dissociation_energy_of_IrF3(NH2)⁻_into_these_in_ωB97M-V_eV": 3.55}, {"dissociative attachment": "e⁻ + IrF3(NH2) → IrF3 + NH2⁻", "eV": {"ωB97M-V": 2.37, "PBE0-D3(BJ)": 2.65, "r²SCAN-D4": 2.83, "B2GP-PLYP-D3(BJ)": 2.49, "CCSD(T)": 2.38}, "agreement": "They agree on its sign, and span 0.46 eV (19% of ωB97M-V's).", "of_which_eV": {"zero-point": -0.22, "spin–orbit": -0.11}, "dissociation_energy_of_IrF3(NH2)⁻_into_these_in_ωB97M-V_eV": 5.83}, {"ion pair": "e⁻ + IrF3(NH2) → IrF3⁻ + NH2⁺ + e⁻", "eV": {"ωB97M-V": 11.2, "PBE0-D3(BJ)": 11.45, "r²SCAN-D4": 11.67, "B2GP-PLYP-D3(BJ)": 11.27, "CCSD(T)": 11.22}, "agreement": "They agree on its sign, and span 0.47 eV (4% of ωB97M-V's).", "of_which_eV": {"zero-point": -0.31, "spin–orbit": -0.05}}]}], "notes": ["In ωB97M-V the lowest dissociative ionisation here is e⁻ + IrF3(NH2) → IrF2(NH2)⁺ + F + 2 e⁻, at 12.61 eV. It's the lowest in the other methods too.", "In ωB97M-V the lowest dissociative attachment here is e⁻ + IrF3(NH2) → IrF3⁻ + NH2, at 0.09 eV. Another is lower in B2GP-PLYP-D3(BJ)."]}, "structures": [{"species": "IrF3(NH2)", "spin": "quartet", "⟨S²⟩_in_ωB97M-V": 3.76, "spins_relaxed": ["doublet", "quartet", "sextet"], "electronic_energies_of_other_low_spins_over_this_one_eV": {"doublet": {"ωB97M-V": 0.25, "PBE0-D3(BJ)": 0.34, "r²SCAN-D4": 0.39, "B2GP-PLYP-D3(BJ)": 0.39}}, "starts_relaxed": {"by the learned potential": 58, "by DFT": 15}, "in_ωB97X-D3(BJ)": {"parts": [{"part": "Ir", "count": 1, "Hirshfeld_charge_e": 0.55, "Hirshfeld_spin": 1.96}, {"part": "F", "count": 1, "distances_Å": {"Ir–F": 1.879}, "Hirshfeld_charge_e": -0.25, "Hirshfeld_spin": 0.16}, {"part": "F", "count": 2, "distances_Å": {"Ir–F": 1.846}, "Hirshfeld_charge_e": -0.19, "Hirshfeld_spin": 0.2}, {"part": "NH2", "count": 1, "distances_Å": {"Ir–N": 1.903}, "Hirshfeld_charge_e": 0.08, "Hirshfeld_spin": 0.47}], "angles_degrees": {"F–Ir–F": [92, 176], "F–Ir–N": [88, 180]}, "zero_point_energy_eV": 0.894, "harmonic_wavenumbers_cm⁻¹": "155 199 209 249 264 456 514 648 691 693 726 793 1560 3571 3687", "atoms_Å": "Ir 0.000 0.000 0.000; F -1.481 0.888 -0.741; F -1.016 -0.647 1.398; F 1.107 0.596 -1.352; N 1.497 -0.905 0.748; H 2.418 -0.876 0.332; H 1.436 -1.454 1.595"}}, {"species": "IrF3(NH2)⁺", "spin": "triplet", "⟨S²⟩_in_ωB97M-V": 2.49, "spins_relaxed": ["singlet", "triplet", "quintet"], "electronic_energies_of_other_low_spins_over_this_one_eV": {"singlet": {"ωB97M-V": 0.08, "PBE0-D3(BJ)": 0.16, "r²SCAN-D4": 0.37, "B2GP-PLYP-D3(BJ)": -0.25}}, "starts_relaxed": {"by the learned potential": 63, "by DFT": 22}, "in_ωB97X-D3(BJ)": {"parts": [{"part": "Ir", "count": 1, "Hirshfeld_charge_e": 0.81, "Hirshfeld_spin": 1.8}, {"part": "F", "count": 1, "distances_Å": {"Ir–F": 1.804}, "Hirshfeld_charge_e": -0.07, "Hirshfeld_spin": 0.27}, {"part": "F", "count": 2, "distances_Å": {"Ir–F": 1.822}, "Hirshfeld_charge_e": -0.1, "Hirshfeld_spin": 0.27}, {"part": "NH2", "count": 1, "distances_Å": {"Ir–N": 1.9}, "Hirshfeld_charge_e": 0.46, "Hirshfeld_spin": -0.61}], "angles_degrees": {"F–Ir–F": [93, 175], "F–Ir–N": [87, 180]}, "zero_point_energy_eV": 0.898, "harmonic_wavenumbers_cm⁻¹": "84 184 242 249 272 440 524 728 752 777 820 938 1557 3406 3507", "atoms_Å": "Ir 0.000 0.000 0.000; F -1.497 0.725 -0.700; F -0.945 -1.125 1.077; F 1.086 1.055 -1.012; N 1.578 -0.769 0.728; H 1.568 -1.512 1.437; H 2.524 -0.488 0.445"}}, {"species": "IrF3(NH2)⁻", "spin": "triplet", "⟨S²⟩_in_ωB97M-V": 2.01, "spins_relaxed": ["singlet", "triplet"], "electronic_energies_of_other_low_spins_over_this_one_eV": {"singlet": {"ωB97M-V": 0.26, "PBE0-D3(BJ)": 0.25, "r²SCAN-D4": 0.23, "B2GP-PLYP-D3(BJ)": 0.25, "note": "This is a mixture of spins (⟨S²⟩ is 0.66 in ωB97M-V), so the pure singlet's gap may differ much."}}, "starts_relaxed": {"by the learned potential": 46, "by DFT": 14}, "in_ωB97X-D3(BJ)": {"parts": [{"part": "Ir", "count": 1, "Hirshfeld_charge_e": 0.24, "Hirshfeld_spin": 1.51}, {"part": "F", "count": 2, "distances_Å": {"Ir–F": 1.935}, "Hirshfeld_charge_e": -0.34, "Hirshfeld_spin": 0.08}, {"part": "F", "count": 1, "distances_Å": {"Ir–F": 1.97}, "Hirshfeld_charge_e": -0.39, "Hirshfeld_spin": 0.07}, {"part": "NH2", "count": 1, "distances_Å": {"Ir–N": 1.903}, "Hirshfeld_charge_e": -0.16, "Hirshfeld_spin": 0.26}], "angles_degrees": {"F–Ir–F": [90, 179], "F–Ir–N": [90, 180]}, "zero_point_energy_eV": 0.848, "harmonic_wavenumbers_cm⁻¹": "110 156 190 237 254 316 367 541 572 582 710 841 1562 3563 3675", "atoms_Å": "Ir 0.000 0.000 0.000; F -1.407 -0.595 1.187; F 1.393 0.598 -1.202; F 1.360 -0.652 1.268; N -1.314 0.627 -1.226; H -1.080 1.071 -2.101; H -2.306 0.545 -1.054"}}], "notes_on_the_results": {"doubts": ["The spin–orbit shift, which is only rough for a transition metal's ions, is 0.36 eV for e⁻ + IrF3(NH2) → IrF3⁺ + NH2 + 2 e⁻.", "The methods disagree on the spin of IrF3(NH2)⁺: the singlet is lower in B2GP-PLYP-D3(BJ), by up to 0.25 eV. The relaxed IrF3(NH2)⁺ is taken as the triplet in every method.", "In ωB97M-V, IrF3(NH2)⁺ is a mixture of spins (⟨S²⟩ is 2.49, against 2.00 for a pure triplet), and no energy is corrected for that.", "In the reference determinant of B2GP-PLYP-D3(BJ), IrF2(NH2)⁺ is a mixture of spins (⟨S²⟩ is 0.95, against 0.75 for a pure doublet), which makes B2GP-PLYP-D3(BJ) less sure.", "The methods disagree on the spin of IrF3⁺: the quartet is lower in PBE0-D3(BJ) and r²SCAN-D4, by up to 0.18 eV. The relaxed IrF3⁺ is taken as the doublet in every method.", "The doublet of IrF3⁻ lies too close to its quartet to be sure of its spin.", "In ωB97M-V, IrF3(NH2)⁺ at the neutral's structure is a mixture of spins (⟨S²⟩ is 2.50, against 2.00 for a pure triplet), and no energy is corrected for that."]}, "run_times": ["search over shapes, conformers and spins, with the learned potential OrbMol-v2 (7 atoms): 47 s on 4 vCPUs (AMD EPYC).", "ωB97X-D3(BJ) relaxations of a neutral species, with its vibrations, and its single points in four functionals and with spin–orbit coupling, and its ions at that structure, its Hartree–Fock orbitals and its dipole in small fields, in PySCF (7 atoms): 1,575 s on 8 vCPUs (AMD EPYC).", "CCSD(T) in a quadruple-zeta basis, in PySCF, 18 runs (4 to 7 atoms): 162 to 1,770 s each on 16 vCPUs (AMD EPYC, Intel Xeon).", "search over the ions' shapes, conformers and spins, with the learned potential OrbMol-v2, 4 runs (3 to 7 atoms): 16 to 58 s each on 4 vCPUs (AMD EPYC).", "ωB97X-D3(BJ) relaxations of a cation, with its vibrations, and its single points in four functionals and with spin–orbit coupling, in PySCF (7 atoms): 1,298 s on 8 vCPUs (AMD EPYC).", "ωB97X-D3(BJ) relaxations of an anion, with its vibrations, and its single points in four functionals and with spin–orbit coupling, in PySCF (7 atoms): 1,528 s on 8 vCPUs (AMD EPYC).", "ωB97X-D3(BJ) relaxations of a neutral species, with its vibrations, and its single points in four functionals and with spin–orbit coupling, and its ions at that structure, its Hartree–Fock orbitals and its dipole in small fields, in PySCF, 4 runs (1 to 6 atoms): 14 to 1,140 s each on 4 vCPUs (AMD EPYC).", "ωB97X-D3(BJ) relaxations of a cation, with its vibrations, and its single points in four functionals and with spin–orbit coupling, in PySCF, 4 runs (1 to 6 atoms): 10 to 1,248 s each on 4 vCPUs (AMD EPYC, Intel Xeon).", "ωB97X-D3(BJ) relaxations of an anion, with its vibrations, and its single points in four functionals and with spin–orbit coupling, in PySCF, 4 runs (1 to 6 atoms): 13 to 1,557 s each on 4 vCPUs (AMD EPYC).", "CCSD(T) in a quadruple-zeta basis, in PySCF, 6 runs (1 to 3 atoms): 7 to 10 s each on 4 vCPUs (AMD EPYC)."]}